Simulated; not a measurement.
{"formula": "CuAu2F8", "space_group": "P-1", "property": "magnetic ground state among collinear orders", "method": {"name": "r²SCAN+U+rVV10 (U = 3 eV on Cu)", "program": "dft", "known_error": "It can choose the wrong order, or give one to a crystal that really has none, and on three antiferromagnets of divalent Cu in our tests, r²SCAN with a U made the strongest coupling 1.3 to 1.9 times the measured one. Its competing phases and elements may have used any of our builds. Put on one zero, their energies agreed within 0.13 meV per atom in nine of ten, but about one magnetic run in fifty ended in another state."}, "notes": ["The moments are spins alone, and a site's is that within a sphere whose radius is about 0.4 of its atom's shortest bond.", "A label such as F2 counts that element's sites, in the structure's order.", "The values with spin–orbit coupling rest on a further run, with no atom moved and the spins started along c. All the others leave it out.", "In our tests on five chlorides and bromides, the gap in r²SCAN with a U was up to 1.5 eV too narrow. We have tested no fluoride, whose gap may be several eV too narrow.", "With spin–orbit coupling a gap in r²SCAN+U+rVV10 is usually too narrow, so it needn't be nearer the real one than the gap without.", "Where Cu is beyond divalent, the gap and the moments can be false: r²SCAN with a U gave both to LaCuO₃, whose films are paramagnetic metals (Wang et al., arXiv:2504.07369, 2025)."], "caution": "Some of these results are doubtful; see the notes after them.", "values": {"magnetic_order": "antiferromagnetic", "kind_of_order_is_decided_in_this_method": true, "net_moment_μB_per_formula_unit": 0.0, "site_moments_μB": {"Cu": [0.8, -0.8], "F2": [0.05, -0.05]}, "with_spin_orbit": {"sizes_of_spin_moments_μB": {"Cu": 0.8}}, "without_it_on_the_same_k_points": {"sizes_of_spin_moments_μB": {"Cu": 0.8}}, "list_of_orders": [{"order": "the ground state's order (spins opposed in all of the Cu–Cu pairs at 5.15 Å, none at 5.40 Å and all at 5.58 Å)", "energy_meV_per_magnetic_atom": -0.5}, {"order": "spins opposed in none of the Cu–Cu pairs at 5.15 Å, none at 5.40 Å and all at 5.58 Å", "energy_meV_per_magnetic_atom": -0.5}, {"order": "spins opposed in none of the Cu–Cu pairs at 5.15 Å, all at 5.40 Å and none at 5.58 Å", "energy_meV_per_magnetic_atom": -0.4}, {"order": "spins opposed in all of the Cu–Cu pairs at 5.15 Å, all at 5.40 Å and none at 5.58 Å", "energy_meV_per_magnetic_atom": -0.4}, {"order": "parallel spins", "energy_meV_per_magnetic_atom": 0}]}, "structure": {"cell": {"a": 5.398, "b": 5.151, "c": 5.576, "alpha": 83.22, "beta": 71.2, "gamma": 82.31}, "sites": [["Cu", "1a", 0, 0, 0], ["Au", "2i", 0.3496, 0.2543, 0.3263], ["F", "2i", 0.0589, 0.247, 0.6382], ["F", "2i", 0.11, 0.2736, 0.1213], ["F", "2i", 0.3473, 0.7729, 0.9804], ["F", "2i", 0.4138, 0.7527, 0.4817]], "relaxed_in": "r²SCAN+U+rVV10 (U = 3 eV on Cu)", "starting_structure": "a calculated one from the Alexandria database"}, "ground_state": {"method": "r²SCAN+U+rVV10", "program": "dft", "energy_above_hull_meV_per_atom": 15}, "notes_on_the_results": {"notes": ["By their coarse meshes of k-points, the list's energies can be several meV off.", "The lowest orders that were compared lie within 1 meV per magnetic atom of each other, so in this method the crystal would order only below about 10 K, if at all, unless other pairs of spins couple more strongly.", "The crystal lies 15 meV per atom above another structure of this formula, one built by analogy with a form of AgAu₂F₈, in space group P2_1/c.", "Spins are opposed in all of the Cu–Cu pairs at 5.15 Å and in none at 5.40 Å. The spins form alternating (011) layers, 3.8 Å apart.", "This is the lowest state found from 13 collinear starts. The list's distances and energies, per Cu, are from rougher runs with fewer k-points, on the structure relaxed from parallel spins. With the full k-points, and relaxed only where that promised a gain, this state lies 0.5 meV per Cu below parallel spins. Relaxing this order promised next to no gain, so its structure is the one to which the parallel start relaxed. The list leaves out further states, from −0.1 up.", "The electrons with a U may settle in several states, and this is the lowest that a search found in this cell."]}}